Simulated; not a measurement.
{"formula": "TlAs3O8", "space_group": "P-3", "property": "relaxed structure and formation energy", "method": {"name": "r²SCAN", "program": "our DFT code", "known_error": "On oxides and halides in our tests, it missed measured formation enthalpies by 0.07 eV per atom and volumes by 1% on average. Its competing phases and elements may have used any of our builds. Put on one zero, their energies agreed within 0.13 meV per atom in nine of ten, but about one magnetic run in fifty ended in another state."}, "notes": ["A learned potential took the relaxation's first steps, and DFT finished it. No distortion of lower symmetry was looked for, except any that an order of spins or orbitals brings, so the crystal may be unstable against one.", "The values with spin–orbit coupling rest on a further run, with no atom moved. All the others leave it out. In our tests on six compounds, our DFT code and VASP differed by 0.01 eV per atom on average in the coupling's effect on the formation energy.", "The hull is built from a list of measured and predicted phases of these elements, in the same method. Most of those were relaxed by a learned potential and then loosely by DFT, which in a few left the potential's cell as it was.", "Without spin–orbit coupling, which lowers free atoms of Tl, Pb, Bi and Po, the cohesive energy is too high.", "A label such as As1 counts that element's sites, in the structure's order.", "The formation energy is relative to hcp Tl, black As (not its usual form) and O₂ molecules.", "Our list of phases has no other structure of this formula, so none was compared.", "The gap in r²SCAN is typically 20 to 30% too narrow, by our tests."], "values": {"formation_energy_eV_per_atom": -1.224, "energy_above_hull_meV_per_atom": 13, "cohesive_energy_eV_per_atom": 4.01, "band_gap_eV": 2.72, "gap_is_direct": false, "least_direct_gap_eV": 3.62, "density_g_per_cm3": 5.26, "volume_Å3_per_atom": 14.65, "magnetic_order": "none", "formation_energy_with_spin_orbit_eV_per_atom": -1.207, "band_gap_with_spin_orbit_eV": 2.71, "least_direct_gap_with_spin_orbit_eV": 3.61, "dimensions_of_bonding": 3, "is_polar": false, "nearest_neighbours_Å": {"As–O": 1.63, "Tl–O": 2.98}, "neighbours": {"Tl": "6 O at 2.98 Å", "As1": "6 O at 1.82 Å [AsO₆ octahedron]", "As2": "4 O (1 at 1.63 and 3 at 1.72 Å) [AsO₄ tetrahedron]", "O1": "1 As at 1.63 Å and 3 Tl at 2.98 Å", "O2": "2 As at 1.72 and 1.82 Å (132° apart)"}, "lowest_mixture_of_other_formulas": [{"formula": "TlAs2O6", "space_group": "P-31m", "share_of_atoms": 0.75, "formation_energy_eV_per_atom": -1.237, "structure_is_from": "OQMD"}, {"formula": "AsO2", "space_group": "Pnma", "share_of_atoms": 0.25, "formation_energy_eV_per_atom": -1.238, "structure_is_from": "the Materials Project"}], "energy_above_that_mixture_meV_per_atom": 13}, "structure": {"cell": {"a": 4.787, "c": 8.855}, "sites": [["Tl", "1a", 0, 0, 0], ["As", "1b", 0, 0, 0.5], ["As", "2d", "1/3", "2/3", 0.3103], ["O", "2d", "1/3", "2/3", 0.1261], ["O", "6g", 0.0155, 0.3145, 0.3782]], "relaxed_in": "r²SCAN", "before_relaxation": {"source": "a calculated one from the Alexandria database", "space_group": "P-3", "cell": {"a": 4.885, "c": 9.089}, "sites": [["Tl", "1a", 0, 0, 0], ["As", "1b", 0, 0, 0.5], ["As", "2d", "1/3", "2/3", 0.3125], ["O", "2d", "1/3", "2/3", 0.1292], ["O", "6g", 0.0142, 0.3131, 0.3784]]}}, "notes_on_the_results": {"notes": ["Through its 6 O, Tl shares edges with 6 Tl, and corners with 6 As. Through its 6 O, As1 shares corners with 6 As (As–O–As 132°). Through its 4 O, As2 shares corners with 3 Tl and 3 As (As–O–As 132°).", "The relaxed crystal is itself among the listed phases, one from Alexandria.", "No moments survive from a start with parallel spins.", "The band gap is indirect, from a point near k = (0.67, −0.33, 0.2) to A. The least direct gap lies at a point near k = (0.11, −0.06, 0.49). Here k is in the reciprocal axes of the conventional cell."]}, "run_times": {"relaxation_and_ground_state": ["The learned potential PET-MAD, first guess at the structure, which DFT may not use (12 atoms): 13 s on 4 vCPUs (Intel Xeon).", "Our DFT code, r²SCAN single point, 2 runs (12 atoms): 9 s (48 k-points) and 33 s (75 k-points, spin-polarised) on 4 vCPUs.", "Our DFT code, r²SCAN relaxation, 2 runs (12 atoms): 7 s (75 k-points, 7 steps) and 9 s (243 k-points, 2 steps) on 16 vCPUs (Intel Xeon).", "Our DFT code, r²SCAN single point with band energies (12 atoms, 75 k-points, bands at 97 k-points): 3 s on one H100 GPU.", "Our DFT code, r²SCAN single point with band energies (12 atoms, 75 k-points, bands at 63 k-points): 7 s on 16 vCPUs (Intel Xeon).", "Our DFT code, r²SCAN single point with band energies (12 atoms, 75 k-points, bands at 21 k-points): 5 s on 4 vCPUs (Intel Xeon 6975P-C).", "Our DFT code, r²SCAN+SOC single point with band energies (12 atoms, 48 k-points, bands at 12 k-points): 17 s on 4 vCPUs (Intel Xeon Platinum 8375C).", "Together these used 11 vCPU-minutes and 3 s of an H100."]}}